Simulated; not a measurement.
{"formula": "Ba3CaZn2", "space_group": "P4mm", "property": "surface energy and work function", "of": {"face": "(1 0 1)", "terminations": ["Zn, with Zn at 0.15 Å and Ba at 1.44 Å beneath it as cut", "BaCa, with Ba at 0.94 Å beneath it as cut"]}, "method": {"name": "r²SCAN on a slab", "program": "dft", "known_error": "In our r²SCAN tests on four faces of Fe and Ni, work functions were 0.25 to 1.0 eV too low, and Fe's mean surface energy matched measurement; other magnets' are untested."}, "notes": ["The slab was started in the crystal's magnetic order, and no other was tried at the face.", "The surface stress is rough: in our test on one face of a metal, it went from 0.8 to 1.9 N/m with the mesh and the thickness.", "Layers, chains or molecules can stay where the learned potential left them, with forces under the limit, so the outer atoms' moves are unsure.", "The slab's two sides differ, so its energy and stress are their means, and any pair of numbers is in the order of the terminations.", "The slab is bare and stoichiometric. A learned potential (PET-OMat) chose its cut and starting positions, from which r²SCAN relaxed it, with its middle held. A reconstruction may have been missed, and no other thickness was tried."], "caution": "The crystal's structure or ground state is in some doubt; see the notes after the results.", "structure": {"cell": {"a": 4.046, "c": 14.718}, "sites": [["Ba", "1a", 0, 0, 0], ["Ba", "1a", 0, 0, 0.2636], ["Ba", "1b", 0.5, 0.5, 0.5285], ["Ca", "1b", 0.5, 0.5, 0.7743], ["Zn", "1a", 0, 0, 0.6709], ["Zn", "1b", 0.5, 0.5, 0.1316]], "relaxed_in": "r²SCAN", "starting_structure": "a calculated one from the Open Quantum Materials Database", "slab": {"atoms": 18, "thickness_A": 11.7, "surface_cell": {"a": 4.05, "b": 15.26, "gamma": 90.0}}}, "values": {"mean_surface_energy_J_per_m2": 0.54, "work_function_eV": [3.15, 2.66], "mean_tensile_surface_stress_averaged_over_directions_N_per_m": 0.0, "outer_atoms_move_out_from_slab_middle_A": [{"Zn": -0.18}, {"Ba": -0.03, "Ca": -0.34}]}, "ground_state": {"method": "r²SCAN", "program": "dft", "energy_above_hull_meV_per_atom": 25, "magnetic_order": "ferromagnetic", "kind_of_order_is_decided_in_this_method": false}, "notes_on_the_results": {"notes": ["The cut breaks 9.7 Ba–Zn (3.46 to 3.55 Å), 4.9 Ba–Ba (4.05 Å), 3.2 Ba–Ca (4.38 Å), 3.2 Ca–Zn (3.24 Å) and 1.6 Ca–Ca (4.05 Å) bonds per nm², for the two new faces together.", "Another cut of this face gives 0.53 J/m², as the mean of its two sides.", "The remaining notes are on the crystal's structure and ground state.", "The magnetic order is undecided, since a rougher run with opposed spins, which are slight within the atomic spheres, ended near or below parallel spins and wasn't followed up. DFT often gives a metal weak moments that the real one lacks, so this one's may not be real."]}, "run_times": {"this_property": ["The learned potential PET-OMat, first guess at the structure, which DFT may not use (6 atoms): 12 s on 4 vCPUs (AMD EPYC).", "The learned potential PET-OMat, screening and relaxations of candidate slabs, 3 runs (at most 96 atoms): from 29 s (1 face) to 2.0 min (14 faces) on 16 vCPUs (Intel Xeon), summing to 3.4 min.", "r²SCAN relaxation in a fixed cell, 5 runs (spin-polarised, cell with vacuum): from 39 s (6 atoms, 81 k-points, 4 steps) to 16 min (36 atoms, 18 k-points, 4 steps) on 16 vCPUs (Intel Xeon), summing to 44 min.", "r²SCAN single point (6 atoms, 196 k-points, spin-polarised, cell with vacuum): 1.9 min on 4 vCPUs (Intel Xeon).", "r²SCAN single point, 8 runs (spin-polarised): from 83 s (6 atoms, 980 k-points) to 28 min (36 atoms, 28 k-points, cell with vacuum) on 16 vCPUs (Intel Xeon), summing to 65 min.", "Together these used 30 vCPU-hours.", "These runs were for 5 cuts of its faces together."]}}